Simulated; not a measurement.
{"subject": "A step of wet etching: the Si–Ge bond of Si(GeH₃)F₂–GeH₃, attacked in water by H₂O₂, as an oxidant, with 3 further water molecules", "context": "The cluster is a free molecule that stands for one site of SiGe, with no lattice to hold it. The etchant is met in peroxide baths. Clusters and etchants are crossed systematically, so this needn't be a workable etch, and one step's rate isn't a film's etch rate.", "cluster_smiles": "F[Si:1](F)([GeH3])[GeH3:2]", "etchant_smiles": "[OH:3][OH:4]", "numbered_atoms": "1 is the centre, 2 leaves it, and 3 or an atom like it attacks, and parts from 4. Protons on N, O, S and halogens are free to move, so the names are of the starting forms.", "total_charge": 0, "method": {"search": "A learned potential (OrbMol-v2), with a correction for the solvent that we fitted to DFT, searched at random for the complexes, intermediates and saddles, with protons passing directly or by way of the other molecules. It kept only paths on which the named etchant breaks the named bond, though a water may bind the centre too, and which leave the cluster's other bonds whole. So an attack by another of the molecules, on another bond or on a capping group may be faster. Most of that search ran on a quicker network that we taught to copy the potential, which then refined the lowest. All structures are closed shells, so no path by way of radicals, or of the solid's own electrons and holes, was searched.", "structures_and_vibrations": "B3LYP-D4 in PySCF, in a C-PCM continuum of water with SMD's radii (but at least 2 Å for metals), then converged the lowest candidates, followed each saddle downhill to both its ends by relaxations in short steps, and gave the vibrations, by differences of its forces. Its basis is def2-SVP on H to F, and def2-TZVP on heavier atoms without the main groups' f functions, with diffuse functions on N, chalcogens and halogens. Every structure, vibration and energy here is from DFT or beyond. ", "energies": "Final energies are single points by PySCF, in the def2-TZVPD basis with density fitting, in SMD's continuum of water at 25 °C, with SMD18's radii for Br and I and at least 2 Å for each metal. Elements past Kr have def2's scalar-relativistic core potentials, and there is no other relativity, no spin–orbit coupling and no counterpoise correction. The second continuum is C-PCM, with 1.2 times the van der Waals radii (1.32 Å for H, and at least 2.4 Å for metals) and no surface tensions. The values in a vacuum are on the same structures. There most ions with two or more negative charges don't bind their last electrons, which only the basis holds in. CCSD(T) is a composite estimate of its basis limit in a vacuum, with ωB97M-V's solvation energy added: Hartree–Fock in quadruple zeta, MP2's correlation extrapolated from triple and quadruple zeta (both by PySCF), and Psi4's DLPNO-CCSD(T) less its local MP2 in triple zeta, with its normal cut-offs, but for a tight one on pairs and looser ones on triples. The bases are jun-cc-pV(n+d)Z for H, B to F and Al to Cl, cc-pwCVnZ for the d block, and aug-cc-pwCVnZ less its highest diffuse shell for the heavier p block, with core potentials from Cu on. The d block's outer cores and the heavier p block's d shells are correlated, and other cores are frozen. On 14 small reactions of ours, the local approximation was 0.014 eV (0.6% of their mean size) from canonical CCSD(T) on average, and at most 0.04 eV (3%), and bound every complex a little too weakly.", "charges_and_bond_orders": "Charges, Wiberg's bond orders (both in intrinsic atomic orbitals) and frontier levels are ωB97M-V's in SMD. Atoms are numbered by their lines in that point's own structure, and angles are in degrees.", "free_energies": "A free energy adds to each method's energy the zero-point and thermal terms of a rigid rotor and harmonic oscillator, with Grimme's free-rotor entropy for soft modes, at 1 mol/L. Each state is the lowest arrangement that was found for it, with no symmetry number or entropy of conformers, so values are for one bond. Changes of conformer and of hydrogen bonds, the moves of protons away from an intermediate's centre or within the reactants' and products' complexes, and a metal's uptake of water are all taken to be fast.", "barriers_and_rates": "The barrier is the largest rise in free energy along the path, from the separate reactants, their complex, or any intermediate that is reached before that rise's top. B3LYP-D4, with estimated thermal terms, judges which minima off the path are so reached. But where such a minimum seemed deep enough to raise the barrier, and its way in lay within about 30 kJ/mol of that top, ωB97M-V at 25 °C settles it for all methods. Every method's barrier is along the path that is lowest by ωB97M-V, which needn't be its own lowest. Rates are Eyring's, with no tunnelling or recrossing. The continuum is that of pure water at 25 °C at every temperature, which is a rough stand-in for a hot or concentrated bath, and its own entropy is counted in the energy. Bringing molecules together costs a gas's entropy here, so a barrier from the separate reactants probably grows too fast with temperature, by roughly 15 kJ/mol in 100 K, and these rates give no reliable activation energy."}, "known_errors": "These calculations missed their check against measurements, in every method. On 31 measured rates of molecules in water, ωB97M-V's barriers are 13 kJ/mol (17%) off on average, which is over a hundredfold in rate. It orders 49 of 53 clearly different pairs of molecules' rates rightly, but its differences are about as far off as the measured ones are large. Against 19 etch rates of Si, Ge and their compounds, each taken as one site's barrier, it's 27 kJ/mol (30%) off, and orders only 16 of 21 clear pairs rightly, so it doesn't predict selectivities. Its 22 activation energies are 30 kJ/mol (51%) too low on average. No molecule tested an oxidation, fluoride's attack on Si, or any bond of Si or Ge but Si–O, and nothing tested HfO₂, ZrO₂, a low-k film or any III–V compound but AlN. For bonds of Ge, ωB97M-V rightly makes SiGe slower than Si in TMAH, but with a barrier 40 kJ/mol (46%) too high. That of Ge in H₂O₂ is 57 (83%) too high, which wrongly makes it slower than Si there, though it really etches far faster. In our oxidations by peroxides, ωB97M-V is on average 14 kJ/mol (about 12% of the barrier) above CCSD(T) at 100 highest saddles whose O–O is over 1.7 Å, by up to 49, but on average level with it at 292 shorter ones. So a barrier with a long O–O is probably too high, and its choice between two mechanisms with unlike O–O lengths is unreliable. The products' complex is the lowest oxidised form that was found, which may lie further steps beyond the last saddle. In our own tests, three new searches in place of the one, with an earlier and less thorough way of following them up, moved 102 barriers by 4 kJ/mol (6%) on average, 13 of them by over 10, and by at most 26. Converging and vibrating the structures again in a triple-zeta basis on every atom moved 21 smaller cases' barriers by 1.2 kJ/mol (1.4%) on average, and by at most 4. The forces leave out the grid's response. Adding it, on a finer grid, moved 34 structures' free energies by 0.3 kJ/mol on average (0.4% of a typical barrier), and by at most 3.", "separate_reactants": {"about": "The zero of every level is the cluster alone at 1 mol/L, and the etchant together with its waters at 1 mol/L, each in the continuum.", "cluster": {"centre": "Si2", "centre's_charge": 1.23, "centre's_neighbours": [{"atoms": "Si2–Ge5", "group": "GeH₃, which leaves", "length_ang": 2.396, "bond_order": 0.94, "charge": 0.19}, {"atoms": "Si2–F1", "group": "F", "length_ang": 1.631, "bond_order": 0.62, "charge": -0.59, "hydrogen_bonds_accepted": 0, "angle_from_the_leaving_atom": 109}, {"atoms": "Si2–F3", "group": "F", "length_ang": 1.631, "bond_order": 0.62, "charge": -0.59, "hydrogen_bonds_accepted": 0, "angle_from_the_leaving_atom": 108}, {"atoms": "Si2–Ge4", "group": "GeH₃", "length_ang": 2.396, "bond_order": 0.94, "charge": 0.19, "angle_from_the_leaving_atom": 119}], "highest_filled_eV": -9.366, "lowest_empty_eV": 1.004}, "etchant_with_its_waters": {"molecules": "H₂O₂ + 3 H₂O", "highest_filled_eV": -10.452}}, "mechanism": "oxidation in several steps", "lowest_path_found": [{"point": "the reactants' complex", "molecules": "Ge₂SiH₆F₂ + H₂O₂ + 3 H₂O", "free_energy_at_25_C_kJ_per_mol": {"ωB97M-V": 27.5, "PBE0-D3(BJ)": 31.5, "r²SCAN-D4": 27.1, "LC-ωPBE-D3(BJ)": 32.3, "ωB97M-V in C-PCM": 27.2}, "energy_without_thermal_terms_by_ωB97M-V_kJ_per_mol": -26.9, "centre": "Si2", "centre's_charge": 1.2, "centre's_neighbours": [{"atoms": "Si2–Ge5", "group": "GeH₃, which leaves", "length_ang": 2.397, "bond_order": 0.94, "charge": 0.2}, {"atoms": "Si2–F1", "group": "F", "length_ang": 1.64, "bond_order": 0.6, "charge": -0.57, "hydrogen_bonds_accepted": 1, "angle_from_the_leaving_atom": 111}, {"atoms": "Si2–F3", "group": "F", "length_ang": 1.643, "bond_order": 0.6, "charge": -0.6, "hydrogen_bonds_accepted": 0, "angle_from_the_leaving_atom": 105}, {"atoms": "Si2–Ge4", "group": "GeH₃", "length_ang": 2.4, "bond_order": 0.94, "charge": 0.2, "angle_from_the_leaving_atom": 123}]}, {"point": "saddle 1", "what": "Between the two ends of its descents, Si2–O6 forms and H17 moves from O6 to O10.", "unstable_mode_per_cm": "428i", "that_mode_mostly_changes": ["O6–H17", "O10–H17"], "free_energy_at_25_C_kJ_per_mol": {"ωB97M-V": 41.2, "PBE0-D3(BJ)": 39.6, "r²SCAN-D4": 27.6, "LC-ωPBE-D3(BJ)": 42.9, "ωB97M-V in C-PCM": 43.1}, "energy_without_thermal_terms_by_ωB97M-V_kJ_per_mol": -14.1, "centre": "Si2", "centre's_charge": 1.22, "centre's_neighbours": [{"atoms": "Si2–Ge5", "group": "GeH₃, which leaves", "length_ang": 2.399, "bond_order": 0.91, "charge": 0.16}, {"atoms": "Si2–F1", "group": "F", "length_ang": 1.665, "bond_order": 0.57, "charge": -0.59, "hydrogen_bonds_accepted": 1, "angle_from_the_leaving_atom": 115}, {"atoms": "Si2–F3", "group": "F", "length_ang": 1.717, "bond_order": 0.48, "charge": -0.65, "hydrogen_bonds_accepted": 0, "angle_from_the_leaving_atom": 93}, {"atoms": "Si2–Ge4", "group": "GeH₃", "length_ang": 2.408, "bond_order": 0.89, "charge": 0.16, "angle_from_the_leaving_atom": 127}, {"atoms": "Si2–O6", "group": "O(O)", "length_ang": 1.917, "bond_order": 0.42, "charge": -0.46, "hydrogen_bonds_accepted": 1, "angle_from_the_leaving_atom": 90}], "other_changing_bonds": [{"atoms": "O6–H17", "length_ang": 1.242, "bond_order": 0.39}, {"atoms": "O10–H17", "length_ang": 1.176, "bond_order": 0.45}]}, {"point": "intermediate 1", "what": "an adduct", "molecules": "Ge₂SiH₇O₂F₂⁻ + H₃O⁺ + 2 H₂O", "free_energy_at_25_C_kJ_per_mol": {"ωB97M-V": 37.9, "PBE0-D3(BJ)": 37.7, "r²SCAN-D4": 25.6, "LC-ωPBE-D3(BJ)": 40.3, "ωB97M-V in C-PCM": 44.9}, "energy_without_thermal_terms_by_ωB97M-V_kJ_per_mol": -18.7, "centre": "Si2", "centre's_charge": 1.24, "centre's_neighbours": [{"atoms": "Si2–Ge5", "group": "GeH₃, which leaves", "length_ang": 2.415, "bond_order": 0.88, "charge": 0.14}, {"atoms": "Si2–F1", "group": "F", "length_ang": 1.676, "bond_order": 0.56, "charge": -0.58, "hydrogen_bonds_accepted": 1, "angle_from_the_leaving_atom": 118}, {"atoms": "Si2–F3", "group": "F", "length_ang": 1.728, "bond_order": 0.47, "charge": -0.65, "hydrogen_bonds_accepted": 0, "angle_from_the_leaving_atom": 90}, {"atoms": "Si2–Ge4", "group": "GeH₃", "length_ang": 2.399, "bond_order": 0.9, "charge": 0.15, "angle_from_the_leaving_atom": 127}, {"atoms": "Si2–O6", "group": "O(O)", "length_ang": 1.845, "bond_order": 0.48, "charge": -0.52, "hydrogen_bonds_accepted": 1, "angle_from_the_leaving_atom": 86}]}, {"point": "saddle 2", "what": "Between the two ends of its descents, Ge5–O7 forms, Si2–Ge5 breaks, O6–O7 breaks, H23 moves from O10 to O6 and H24 moves from O8 to O10.", "unstable_mode_per_cm": "415i", "that_mode_mostly_changes": ["O6–O7", "Ge5–O7"], "free_energy_at_25_C_kJ_per_mol": {"ωB97M-V": 76.2, "PBE0-D3(BJ)": 59.1, "r²SCAN-D4": 23.2, "LC-ωPBE-D3(BJ)": 92.7, "ωB97M-V in C-PCM": 85.8}, "energy_without_thermal_terms_by_ωB97M-V_kJ_per_mol": 18.5, "centre": "Si2", "centre's_charge": 1.38, "centre's_neighbours": [{"atoms": "Si2–Ge5", "group": "GeH₃, which leaves", "length_ang": 2.535, "bond_order": 0.65, "charge": 0.09}, {"atoms": "Si2–F1", "group": "F", "length_ang": 1.661, "bond_order": 0.56, "charge": -0.6, "hydrogen_bonds_accepted": 0, "angle_from_the_leaving_atom": 88}, {"atoms": "Si2–F3", "group": "F", "length_ang": 1.69, "bond_order": 0.51, "charge": -0.62, "hydrogen_bonds_accepted": 0, "angle_from_the_leaving_atom": 166}, {"atoms": "Si2–Ge4", "group": "GeH₃", "length_ang": 2.403, "bond_order": 0.87, "charge": 0.12, "angle_from_the_leaving_atom": 97}, {"atoms": "Si2–O7", "group": "O(O)", "length_ang": 1.704, "bond_order": 0.67, "charge": -0.55, "hydrogen_bonds_accepted": 1, "angle_from_the_leaving_atom": 76}], "other_changing_bonds": [{"atoms": "Ge5–O7", "length_ang": 2.689, "bond_order": 0.13}, {"atoms": "O6–O7", "length_ang": 1.621, "bond_order": 0.81}, {"atoms": "O8–H24", "length_ang": 1.065, "bond_order": 0.58}, {"atoms": "O10–H24", "length_ang": 1.426, "bond_order": 0.25}], "other_imaginary_modes_counted_as_real_per_cm": ["87i"]}, {"point": "the products' complex", "molecules": "Ge₂SiH₆OF₂ + 4 H₂O", "free_energy_at_25_C_kJ_per_mol": {"ωB97M-V": -451.0, "PBE0-D3(BJ)": -432.1, "r²SCAN-D4": -443.6, "LC-ωPBE-D3(BJ)": -443.9, "ωB97M-V in C-PCM": -438.1}, "energy_without_thermal_terms_by_ωB97M-V_kJ_per_mol": -511.4, "centre": "Si2", "centre's_charge": 1.63, "centre's_neighbours": [{"atoms": "Si2–Ge5", "group": "GeH₃(O), which leaves", "length_ang": 3.231, "bond_order": 0, "charge": 0.82}, {"atoms": "Si2–F1", "group": "F", "length_ang": 1.619, "bond_order": 0.62, "charge": -0.58, "hydrogen_bonds_accepted": 0}, {"atoms": "Si2–F3", "group": "F", "length_ang": 1.626, "bond_order": 0.6, "charge": -0.58, "hydrogen_bonds_accepted": 1}, {"atoms": "Si2–Ge4", "group": "GeH₃", "length_ang": 2.38, "bond_order": 0.92, "charge": 0.19}, {"atoms": "Si2–O6", "group": "O(Ge)", "length_ang": 1.605, "bond_order": 0.84, "charge": -0.97, "hydrogen_bonds_accepted": 1}], "imaginary_modes_counted_as_real_per_cm": ["11i"]}], "barrier": {"at_25_C_kJ_per_mol": {"ωB97M-V": 76.2, "PBE0-D3(BJ)": 59.1, "r²SCAN-D4": 27.6, "LC-ωPBE-D3(BJ)": 92.7, "ωB97M-V in C-PCM": 85.8}, "range_over_the_methods_kJ_per_mol": 65.1, "that_range_as_percent_of_ωB97M-V's_barrier": 85, "by_ωB97M-V_it_runs": "from the separate reactants to saddle 2", "its_parts_by_ωB97M-V_kJ_per_mol": {"energy_in_a_vacuum": 10.0, "the_continuum": 8.5, "zero_point_energy": -0.2, "thermal_enthalpy": -3.1, "minus_T_times_entropy": 61.1}, "the_same_rise_by_the_structures'_B3LYP-D4_kJ_per_mol": 64.1}, "rates": [{"celsius": 25, "barrier_by_ωB97M-V_kJ_per_mol": 76.2, "log10_of_the_rate_per_second_with_1_mol_per_L_of_etchant": {"ωB97M-V": -0.6, "PBE0-D3(BJ)": 2.4, "r²SCAN-D4": 8.0, "LC-ωPBE-D3(BJ)": -3.4, "ωB97M-V in C-PCM": -2.2}, "log10_of_the_dilute_rate_constant_from_the_separate_reactants_by_ωB97M-V_L_per_mol_s": -0.6}, {"celsius": 80, "barrier_by_ωB97M-V_kJ_per_mol": 87.9, "log10_of_the_rate_per_second_with_1_mol_per_L_of_etchant": {"ωB97M-V": -0.1, "PBE0-D3(BJ)": 2.4, "r²SCAN-D4": 7.1, "LC-ωPBE-D3(BJ)": -2.6, "ωB97M-V in C-PCM": -1.5}}], "net_reaction": {"about": "That bond's reaction with the neutral reagent, between separate molecules in the continuum with no explicit water, each at 1 mol/L but for water, which is pure. The path's own products may differ from these, as by taking up water. Against eight measured equilibria, ωB97M-V's net reactions are 28 kJ/mol (109%) too favourable for the four in which HF replaces a borate's OH, and 6 (47%) off on average for the rest.", "smiles": "F[Si](F)([GeH3])[GeH3] + OO >> F[Si](F)([GeH3])[O][GeH3] + O", "free_energy_at_25_C_kJ_per_mol": {"ωB97M-V": -476.2, "PBE0-D3(BJ)": -454.5, "r²SCAN-D4": -466.4, "LC-ωPBE-D3(BJ)": -469.8, "CCSD(T)": -483.1, "ωB97M-V in C-PCM": -474.6}, "energy_without_thermal_terms_by_ωB97M-V_kJ_per_mol": -493.1}, "starts_in_the_search": 8960, "series": ["Si–GeH₃, with F or GeH₃ on the centre, in which what changes is the number of GeH₃ groups on the centre", "Si(GeH₃)–GeH₃, with H or F on the centre, in which what changes is the number of F groups on the centre", "Si(GeH₃)–GeH₃, with OH or F on the centre, in which what changes is the number of F groups on the centre", "MF₂ with two M′H₃ groups, one of which leaves, in which what changes is the elements M and M′", "Si(GeH₃)F₂–GeH₃ with each etchant"], "structures_ang": {"the separate cluster": ["F -2.031 0.444 -0.873", "Si -0.818 0.117 0.166", "F -1.579 0.070 1.608", "Ge 0.021 -2.073 -0.325", "Ge 0.701 1.970 0.179", "H -1.099 -3.116 -0.157", "H 0.538 -2.091 -1.774", "H 1.180 -2.392 0.636", "H -0.047 3.262 0.555", "H 1.813 1.694 1.206", "H 1.323 2.115 -1.221"], "the reactants' complex": ["F -0.126 1.649 -0.081", "Si -1.678 1.119 -0.102", "F -2.458 2.561 -0.211", "Ge -2.155 -0.002 -2.169", "Ge -2.303 0.248 2.042", "O -0.265 -1.303 0.011", "O 0.433 -1.740 1.193", "O 1.836 0.566 1.626", "O 3.624 -0.104 -0.379", "O 1.693 -1.428 -1.785", "H -0.850 -0.340 -2.911", "H -2.935 -1.297 -1.887", "H -3.015 0.921 -3.054", "H -3.506 1.061 2.563", "H -1.136 0.392 3.034", "H -2.707 -1.229 1.927", "H 0.444 -1.363 -0.698", "H 0.933 -0.927 1.464", "H 1.225 1.217 1.236", "H 2.053 0.901 2.509", "H 3.965 0.701 -0.798", "H 3.079 0.212 0.378", "H 2.426 -0.915 -1.357", "H 1.423 -0.900 -2.552"], "saddle 1": ["F 0.064 1.681 0.385", "Si -1.369 0.902 0.044", "F -2.173 2.413 -0.091", "Ge -1.850 0.407 -2.262", "Ge -2.650 0.229 1.957", "O -0.415 -0.761 0.079", "O 0.086 -1.196 1.366", "O 2.258 0.466 1.541", "O 3.460 -0.442 -0.740", "O 1.248 -1.548 -1.488", "H -1.342 1.565 -3.152", "H -1.262 -0.906 -2.822", "H -3.383 0.339 -2.445", "H -4.037 0.916 1.938", "H -1.970 0.650 3.281", "H -2.895 -1.293 2.026", "H 0.431 -1.143 -0.746", "H 0.903 -0.646 1.494", "H 2.669 0.683 2.392", "H 1.729 1.245 1.289", "H 4.159 -1.088 -0.554", "H 3.177 -0.095 0.141", "H 2.148 -1.128 -1.247", "H 1.014 -1.249 -2.384"], "intermediate 1": ["F 2.079 0.340 0.483", "Si 0.808 1.359 0.086", "F 1.869 2.236 -0.959", "Ge 0.531 3.254 1.532", "Ge -0.568 0.773 -1.811", "O -0.331 0.287 1.064", "O 0.040 0.211 2.474", "O 2.019 -2.365 -0.250", "O -0.433 -2.196 0.523", "O -2.115 -2.738 -1.362", "H 0.416 4.554 0.700", "H 1.750 3.444 2.466", "H -0.724 3.185 2.432", "H 0.115 -0.341 -2.640", "H -1.994 0.275 -1.483", "H -0.724 1.991 -2.751", "H 2.124 -2.477 -1.208", "H -0.736 0.618 2.900", "H 2.249 -1.430 -0.076", "H -2.388 -1.900 -1.773", "H 0.512 -2.362 0.169", "H -0.462 -1.181 0.724", "H -1.103 -2.405 -0.219", "H -2.935 -3.131 -1.023"], "saddle 2": ["F 0.105 3.401 0.311", "Si 0.220 1.744 0.335", "F 0.880 1.799 1.890", "Ge 2.180 0.872 -0.749", "Ge -1.295 1.717 -1.697", "O -1.018 0.012 2.245", "O -1.081 0.747 0.802", "O 0.387 -2.575 -0.363", "O -1.946 -1.632 -0.346", "O 0.984 -1.766 1.913", "H 3.261 0.338 0.218", "H 2.838 1.960 -1.629", "H 1.795 -0.283 -1.704", "H -1.473 0.356 -2.419", "H -2.722 2.286 -1.478", "H -0.624 2.658 -2.741", "H -0.634 0.731 2.781", "H -1.745 -0.739 0.021", "H -0.595 -2.217 -0.443", "H 0.927 -2.084 -1.011", "H 0.916 -2.467 2.580", "H -2.305 -1.464 -1.232", "H 0.243 -1.127 2.108", "H 0.700 -2.267 0.608"], "the products' complex": ["F -2.513 -0.191 -2.435", "Si -1.627 -0.004 -1.093", "F -1.619 -1.513 -0.488", "Ge -2.669 1.516 0.412", "Ge 1.142 -0.065 -2.757", "O -0.128 0.404 -1.497", "O 0.013 0.251 2.822", "O 1.463 1.356 0.734", "O 2.737 -1.100 0.583", "O 0.407 -2.187 1.589", "H -2.961 0.794 1.737", "H -1.720 2.698 0.653", "H -3.983 2.010 -0.215", "H 1.530 -1.512 -2.433", "H 0.451 0.096 -4.115", "H 2.262 0.944 -2.503", "H 2.380 -0.177 0.585", "H -0.932 0.463 2.852", "H 0.897 1.207 -0.047", "H 0.901 1.074 1.495", "H 2.895 -1.305 -0.351", "H 0.061 -0.661 2.441", "H 1.251 -1.893 1.167", "H -0.239 -2.205 0.865"]}, "run_times": ["search by a learned potential (OrbMol-v2) plus a model of solvation (24 atoms): 624 s on 32 vCPUs (AMD EPYC).", "convergence of saddles, with the descents to their ends, by B3LYP-D4 in C-PCM water, in PySCF, 4 runs (24 atoms): 540 to 880 s each on 8 vCPUs (AMD EPYC, Intel Xeon).", "relaxation of the lowest candidates by B3LYP-D4 in C-PCM water, in PySCF, 3 runs (24 atoms): 417 to 477 s each on 8 vCPUs (AMD EPYC, Intel Xeon).", "vibrations by B3LYP-D4 in C-PCM water, in PySCF, 6 runs (12 to 24 atoms): 125 to 1,015 s each on 16 vCPUs (AMD EPYC, Intel Xeon).", "def2-TZVPD single points in PySCF, in four functionals in SMD water, and in ωB97M-V also in C-PCM and a vacuum, 11 runs (3 to 24 atoms): 18 to 1,243 s each on 4 vCPUs (AMD EPYC, Intel Xeon).", "search by a learned potential (OrbMol-v2) plus a model of solvation, 3 runs (11 to 13 atoms): 70 to 121 s each on 16 vCPUs (AMD EPYC).", "relaxation of the lowest candidates by B3LYP-D4 in C-PCM water, in PySCF, 5 runs (3 to 13 atoms): 17 to 301 s each on 4 vCPUs (AMD EPYC).", "vibrations by B3LYP-D4 in C-PCM water, in PySCF, 4 runs (3 to 13 atoms): 7 to 388 s each on 4 vCPUs (AMD EPYC, Intel Xeon).", "search by a learned potential (OrbMol-v2) plus a model of solvation, 2 runs (3 to 4 atoms): 10 to 60 s each on 4 vCPUs (AMD EPYC)."]}